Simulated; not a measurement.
{"formula": "TiSe2", "space_group": "P-3m1", "property": "the optical frequencies, with the atoms that move in each", "method": {"name": "lattice dynamics at Γ, starting from the crystal as relaxed in optB88-vdW", "program": "VASP 6.6.1", "run_in": "optB88-vdW", "as_run": ["VASP calculated the vibrations at Γ from displacements in optB88-vdW, for the relaxed crystal."], "in_general": "The harmonic frequencies at the zone centre of the primitive cell are calculated in the ground state's own method and magnetic order, for a metal or an insulator. They leave out the longitudinal shift, anharmonicity and the rest of the zone, so they can't show that a crystal is stable. Against 15 or more crystals' measurements, r²SCAN's and HSE06's highest frequency was typically 2 or 3% off, more if soft. Our DFT code gives the force constants, or VASP the forces on displaced atoms, from which our own scripts take them. The scripts impose the crystal's symmetry and the acoustic sum rule, and find the modes."}, "notes": ["VASP calculated the vibrations at Γ from displacements in optB88-vdW, for the relaxed crystal."], "structure": {"cell": {"a": 3.551, "c": 6.083}, "sites": [["Ti", "1a", 0, 0, 0], ["Se", "2d", "1/3", "2/3", 0.2537]], "relaxed_in": "optB88-vdW", "starting_structure": "a measured one from the Crystallography Open Database"}, "values": {"lowest_optical_vibration_at_Γ_in_cm⁻¹": 132, "highest_vibration_at_Γ_without_the_longitudinal_shift_in_cm⁻¹": 286}, "notes_on_the_results": {"notes": ["Optical vibrations at Γ in cm⁻¹, each with the element that has the largest share of its kinetic energy: 132 (×2, 77% Ti), 136 (×2, 100% Se), 196 (100% Se), 286 (77% Ti).", "Each element's frequency in cm⁻¹, if one of its atoms moved in every primitive cell, all in step, with the other atoms held, as a root mean square over sites and directions: Ti 173 and Se 131. That leaves out the forces between an atom and its own copies, the nearest 3.6 Å away, so an atom that moved alone could be far faster. The root mean square of all the frequencies at Γ, with the three acoustic ones as zero, is 146 cm⁻¹."]}, "run_times": {"this_calculation": ["VASP, optB88-vdW forces in one displaced cell for Γ phonons, 3 runs (3 atoms, 3,600 k-points): 2.8 to 3.5 min each on 16 vCPUs (AMD EPYC), summing to 9.5 min."]}}